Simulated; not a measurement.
{"formula": "Hf3NiPt2GaAl2", "space_group": "Amm2", "property": "relaxed structure and formation energy", "method": {"name": "r²SCAN", "program": "dft", "known_error": "On alloys and other crystals with few anions or none in our tests, it missed measured formation enthalpies by 0.05 eV per atom and volumes by 1.5% on average. Its competing phases and elements may have used any of our builds. Put on one zero, their energies agreed within 0.13 meV per atom in nine of ten, but about one magnetic run in fifty ended in another state."}, "notes": ["A learned potential took the relaxation's first steps, and DFT finished it. No distortion of lower symmetry was looked for, except any that an order of spins or orbitals brings, so the crystal may be unstable against one.", "The values with spin–orbit coupling rest on a further run, with no atom moved. All the others leave it out.", "The hull is built from a list of measured and predicted phases of these elements, in the same method. Most of those were relaxed by a learned potential and then loosely by DFT, which in a few left the potential's cell as it was.", "In our tests the cohesive energies of 22 transition metals missed by 0.4 eV per atom on average, and a compound carries its elements' errors in proportion.", "The states at the Fermi level are averaged over about 0.1 eV.", "A label such as Hf1 counts that element's sites, in the structure's order.", "Our list of phases has no other structure of this formula, so none was compared."], "structure": {"cell": {"a": 3.498, "b": 12.152, "c": 7.069}, "sites": [["Hf", "2a", 0, 0, 0], ["Hf", "4d", 0, 0.1965, 0.4033], ["Ni", "2a", 0, 0, 0.602], ["Pt", "4e", 0.5, 0.169, 0.0987], ["Ga", "2b", 0.5, 0, 0.3538], ["Al", "4e", 0.5, 0.1219, 0.7262]], "relaxed_in": "r²SCAN", "before_relaxation": {"source": "a calculated one from the Open Quantum Materials Database", "space_group": "Amm2", "cell": {"a": 3.497, "b": 12.244, "c": 7.115}, "sites": [["Hf", "2a", 0, 0, 0], ["Hf", "4d", 0, 0.1962, 0.4042], ["Ni", "2a", 0, 0, 0.603], ["Pt", "4e", 0.5, 0.1692, 0.0992], ["Ga", "2b", 0.5, 0, 0.3521], ["Al", "4e", 0.5, 0.123, 0.728]]}}, "values": {"formation_energy_eV_per_atom": -0.953, "energy_above_hull_meV_per_atom": 17, "cohesive_energy_eV_per_atom": 5.97, "band_gap_eV": 0.0, "states_at_fermi_level_per_eV_per_atom": 0.2, "unenhanced_sommerfeld_coefficient_mJ_per_K2_per_mol_of_atoms": 0.46, "density_g_per_cm3": 12.25, "volume_Å3_per_atom": 16.69, "magnetic_order": "none", "formation_energy_with_spin_orbit_eV_per_atom": -0.957, "band_gap_with_spin_orbit_eV": 0.0, "states_at_fermi_level_with_spin_orbit_per_eV_per_atom": 0.2, "dimensions_of_bonding": 3, "is_polar": true, "nearest_neighbours_Å": {"Ni–Al": 2.45, "Ni–Ga": 2.48, "Pt–Al": 2.69, "Hf–Pt": 2.76}, "neighbours": {"Hf1": "4 Pt at 2.79 Å, 1 Ni at 2.81 Å, 4 Al at 3.00 Å, 2 Ga at 3.05 Å and 2 Hf at 3.50 Å", "Hf2": "4 Pt (2 at 2.76 and 2 at 2.79 Å), 1 Ni at 2.77 Å, 2 Ga at 2.98 Å, 4 Al (2 at 3.02 and 2 at 3.08 Å) and 2 Hf at 3.50 Å", "Ni": "4 Al at 2.45 Å, 2 Ga at 2.48 Å and 3 Hf (2 at 2.77 and 1 at 2.81 Å)", "Pt": "2 Al at 2.69 and 2.70 Å, 1 Ga at 2.73 Å and 6 Hf (2 at 2.76 and 4 at 2.79 Å)", "Ga": "2 Ni at 2.48 Å (90° apart), 2 Pt at 2.73 Å, 6 Hf (4 at 2.98 and 2 at 3.05 Å) and 2 Al at 3.02 Å", "Al": "2 Ni at 2.45 Å, 2 Pt at 2.69 and 2.70 Å, 1 Al at 2.96 Å, 6 Hf (2 at 3.00, 2 at 3.02 and 2 at 3.08 Å) and 1 Ga at 3.02 Å"}, "shortest_distances_of_other_pairs_Å": {"Ni–Ni": 3.5, "Pt–Pt": 3.5, "Ga–Ga": 3.5}, "lowest_mixture_of_other_formulas": [{"formula": "HfPtAl", "space_group": "P-62c", "share_of_atoms": 0.667, "formation_energy_eV_per_atom": -1.118, "structure_is_from": "the Materials Project"}, {"formula": "HfNiGa", "space_group": "P-62m", "share_of_atoms": 0.333, "formation_energy_eV_per_atom": -0.672, "structure_is_from": "the Materials Project"}], "energy_above_that_mixture_meV_per_atom": 17}, "notes_on_the_results": {"notes": ["The formation energy is relative to hcp Hf, ferromagnetic fcc Ni, fcc Pt, α-Ga and fcc Al.", "No lower state came from starting with parallel spins."]}, "run_times": {"relaxation_and_ground_state": ["The learned potential PET-OMat, first guess at the structure, which DFT may not use (9 atoms): 24 s on 4 vCPUs (Intel Xeon).", "r²SCAN single point, 5 runs (9 atoms): from 14 s (224 k-points, light settings) to 32 s (576 k-points) on 4 vCPUs (AMD EPYC), summing to 1.9 min.", "r²SCAN relaxation (9 atoms, 256 k-points, 5 steps): 17 s on 16 vCPUs (AMD EPYC).", "r²SCAN single point with band energies (9 atoms, 288 k-points, bands at 228 k-points): 14 s on 16 vCPUs (AMD EPYC).", "r²SCAN single point with density of states (9 atoms, 144 k-points, 1,152-point k-mesh for the density of states): 15 s on 16 vCPUs (AMD EPYC).", "r²SCAN+SOC single point with density of states (9 atoms, 144 k-points, 1,152-point k-mesh for the density of states): 44 s on 16 vCPUs (AMD EPYC).", "Together these used 33 vCPU-minutes."]}}